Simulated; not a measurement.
{"formula": "Mg3Cu2Ga4", "space_group": "C2/m", "property": "relaxed structure and formation energy", "method": {"name": "r²SCAN", "program": "dft", "known_error": "On alloys and other crystals with few anions or none in our tests, it missed measured formation enthalpies by 0.05 eV per atom and volumes by 1.5% on average. Its competing phases and elements may have used any of our builds. Put on one zero, their energies agreed within 0.13 meV per atom in nine of ten, but about one magnetic run in fifty ended in another state."}, "notes": ["The hull is built from a list of measured and predicted phases of these elements, in the same method. Most of those were relaxed by a learned potential and then loosely by DFT, which in a few left the potential's cell as it was.", "In our tests the cohesive energies of 22 transition metals missed by 0.4 eV per atom on average, and a compound carries its elements' errors in proportion.", "The states at the Fermi level are averaged over about 0.1 eV.", "A label such as Mg1 counts that element's sites, in the structure's order.", "The formation energy is relative to hcp Mg, fcc Cu and α-Ga.", "Our list of phases has no other structure of this formula, so none was compared."], "caution": "Some of these results are doubtful; see the notes after them.", "structure": {"cell": {"a": 9.635, "b": 4.166, "c": 8.285, "beta": 114.59}, "sites": [["Mg", "2a", 0, 0, 0], ["Mg", "4i", 0.3192, 0, 0.37], ["Cu", "4i", 0.4104, 0, 0.7391], ["Ga", "4i", 0.0211, 0, 0.3576], ["Ga", "4i", 0.2626, 0, 0.9156]], "relaxed_in": "r²SCAN", "before_relaxation": {"source": "a calculated one from the Alexandria database", "space_group": "C2/m", "cell": {"a": 9.928, "b": 4.415, "c": 8.066, "beta": 119.7}, "sites": [["Mg", "2a", 0, 0, 0], ["Mg", "4i", 0.3361, 0, 0.3302], ["Cu", "4i", 0.3914, 0, 0.7216], ["Ga", "4i", 0.0791, 0, 0.4056], ["Ga", "4i", 0.3061, 0, 0.9641]]}}, "values": {"formation_energy_eV_per_atom": -0.15, "energy_above_hull_meV_per_atom": 50, "cohesive_energy_eV_per_atom": 2.85, "band_gap_eV": 0.0, "states_at_fermi_level_per_eV_per_atom": 0.28, "unenhanced_sommerfeld_coefficient_mJ_per_K2_per_mol_of_atoms": 0.67, "density_g_per_cm3": 5.26, "volume_Å3_per_atom": 16.8, "magnetic_order": "none", "dimensions_of_bonding": 3, "is_polar": false, "nearest_neighbours_Å": {"Cu–Ga": 2.42, "Mg–Cu": 2.81}, "neighbours": {"Mg1": "4 Cu at 2.86 Å, 8 Ga (2 at 2.88, 2 at 2.89 and 4 at 2.95 Å) and 2 Mg at 3.32 Å", "Mg2": "4 Cu (1 at 2.81, 2 at 2.90 and 1 at 3.09 Å), 7 Ga at 2.83 to 3.00 Å and 2 Mg at 3.25 and 3.32 Å", "Cu": "3 Ga (2 at 2.42 and 1 at 2.43 Å) and 6 Mg at 2.81 to 3.09 Å", "Ga1": "2 Cu at 2.42 Å, 2 Ga at 2.55 and 2.73 Å and 6 Mg (1 at 2.83, 3 at 2.88 and 2 at 2.98 Å)", "Ga2": "1 Cu at 2.43 Å, 3 Ga (2 at 2.58 and 1 at 2.73 Å) and 5 Mg (1 at 2.89, 2 at 2.95 and 2 at 3.00 Å)"}, "shortest_distances_of_other_pairs_Å": {"Cu–Cu": 3.93}, "lowest_mixture_of_other_formulas": [{"formula": "MgCuGa", "space_group": "Cmcm", "share_of_atoms": 0.667, "formation_energy_eV_per_atom": -0.224, "structure_is_from": "our own calculations"}, {"formula": "MgGa2", "space_group": "P6_3/mmc", "share_of_atoms": 0.333, "formation_energy_eV_per_atom": -0.149, "structure_is_from": "the Materials Project"}], "energy_above_that_mixture_meV_per_atom": 50}, "notes_on_the_results": {"notes": ["DFT reaches this structure both by itself and after a learned potential has taken the relaxation's first steps. No distortion of lower symmetry was looked for, except any that an order of spins or orbitals brings, so the crystal may be unstable against one.", "The crystal's relaxation moved far from the starting structure.", "No moments survive from a start with parallel spins."]}, "run_times": {"relaxation_and_ground_state": ["The learned potential PET-MAD, first guess at the structure, which DFT may not use (9 atoms): 12 s on 4 vCPUs (AMD EPYC).", "r²SCAN single point, 3 runs (9 atoms): from 10 s (240 k-points, light settings) to 12 s (60 k-points, spin-polarised) on 4 vCPUs (AMD EPYC), summing to 33 s.", "r²SCAN single point, 2 runs (9 atoms): 8 s (240 k-points, spin-polarised, light settings) and 10 s (576 k-points) on 16 vCPUs (AMD EPYC).", "r²SCAN relaxation, 3 runs (9 atoms): from 14 s (288 k-points, 5 steps) to 20 s (288 k-points, 10 steps) on 16 vCPUs (AMD EPYC), summing to 53 s.", "r²SCAN relaxation, 2 runs (9 atoms): 14 s (98 k-points, 4 steps) and 27 s (100 k-points, 11 steps) on 4 vCPUs (AMD EPYC).", "r²SCAN single point with band energies (9 atoms, 288 k-points, bands at 432 k-points): 13 s on 16 vCPUs (AMD EPYC).", "Together these used 28 vCPU-minutes."]}}